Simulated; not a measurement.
{"formula": "EuAg2GeSe4", "space_group": "I222", "property": "orbital make-up of the electronic states", "method": {"name": "r²SCAN+rVV10, with Löwdin's projections of the states", "program": "our DFT code", "known_error": "In our tests on 61 crystals, our DFT code and VASP agreed within 0.05 eV on a centre and 1 point on a share nine times in ten, but another choice of orbitals often changes a share by 10 to 60% of itself, and typically moves a centre by 0.1 eV, or by 0.3 for an early metal's d and 0.7 for a metal's p."}, "notes": ["Our DFT code projects the states on free atoms' orbitals, made orthogonal by Löwdin's method, and our own script averages over energy, so counts and shares are approximate.", "A shell's centre is the mean energy of the middle 80% of its filled states, over all its element's atoms, and its marks are the means around their 10% and 90% points. Its count includes its share of the bonds, so a formally empty shell has one too.", "Energies are from the valence-band top, and states are counted down to −12 eV, or −17 for Eu 5d, Ge 4s, Ge 4p and Se 4p. A shell may have gaps between its marks, so its centre is a mean and needn't be a level. Weight in a distant band can pull a mark far out, and the centre too.", "The shares of the highest filled and the lowest empty state are means over any states that are degenerate with them. Those within 0.3 eV can differ, since a flatter band nearby can outweigh that state.", "The rest of the states lies in shells that aren't named, such as most elements' outer s, or in no orbital, as between the atoms. Most metals' empty p shells aren't projected on, so their neighbours' counts and shares take in part of that weight.", "The d shell of Eu is wide enough to take in part of the neighbours' states, so its weight in the filled states can be too high.", "These states are calculated without spin–orbit coupling, which would split Eu 4f and Se 4p.", "The remaining notes are on the crystal's structure and ground state.", "r²SCAN can make the volume of a compound of divalent Eu 5% too small.", "r²SCAN puts europium's filled 4f states too high, so the real gap may be much wider than r²SCAN's.", "r²SCAN+rVV10 can choose the wrong magnetic order, or give one to a crystal that really has none."], "values": {"filled_shells": {"Ag 4d": {"electrons_per_atom": 9.8, "centre_eV": -4.74, "lower_mark_eV": -5.8, "upper_mark_eV": -3.1}, "Eu 5d": {"electrons_per_atom": 1.3, "centre_eV": null, "lower_mark_eV": null, "upper_mark_eV": -2.3}, "Eu 4f": {"electrons_per_atom": 7.0, "centre_eV": -0.22, "lower_mark_eV": -0.3, "upper_mark_eV": -0.2}, "Ge 4s": {"electrons_per_atom": 1.3, "centre_eV": -10.96, "lower_mark_eV": -15.4, "upper_mark_eV": -7.5}, "Ge 4p": {"electrons_per_atom": 2.3, "centre_eV": null, "lower_mark_eV": null, "upper_mark_eV": -3.5}, "Se 4p": {"electrons_per_atom": 4.6, "centre_eV": -3.97, "lower_mark_eV": -6.6, "upper_mark_eV": -1.9}}, "shares_within_0.3_eV_of_the_valence_band_top_percent": {"Eu 4f": 97, "Se 4p": 1}, "shares_within_0.3_eV_of_the_conduction_band_bottom_percent": {"Se 4p": 34, "Ge 4s": 23, "Eu 5d": 15, "Eu 4f": 6, "Ag 4d": 4, "the rest": 18}, "shares_of_the_highest_filled_state_percent": {"Se 4p": 72, "Ag 4d": 24, "Eu 4f": 2, "the rest": 1}, "shares_of_the_lowest_empty_state_percent": {"Se 4p": 31, "Ge 4s": 26, "Eu 5d": 19, "Eu 4f": 12, "Ag 4d": 3, "the rest": 9}}, "structure": {"cell": {"a": 7.131, "b": 7.131, "c": 7.742}, "sites": [["Ag", "4i", 0, 0, 0.3098], ["Eu", "2b", 0.5, 0, 0], ["Ge", "2d", 0, 0.5, 0], ["Se", "8k", 0.1927, 0.3048, 0.8288]], "relaxed_in": "r²SCAN+rVV10", "starting_structure": "a calculated one from the Alexandria database"}, "ground_state": {"method": "r²SCAN+rVV10", "program": "our DFT code", "energy_above_hull_meV_per_atom": 6, "magnetic_order": "antiferromagnetic"}, "notes_on_the_results": {"notes": ["Part of Eu 5d lies far down, among the s bands, which pull its lower mark down to −14.4 eV, and can pull its centre too, which comes out at −5.44 eV, so neither is given as a value.", "Part of Ge 4p lies far down, among the s bands, which pull its lower mark down to −14.2 eV, and can pull its centre too, which comes out at −7.07 eV, so neither is given as a value."]}, "run_times": {"this_property": ["Our DFT code, r²SCAN+rVV10 single point with density of states (16 atoms, 4×4×4 k-mesh, 448-point k-mesh for the density of states, spin-polarised): 79 s on 16 vCPUs (AMD EPYC)."]}}